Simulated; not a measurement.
{"formula": "LaCrSbO6", "space_group": "Cc", "property": "effective masses", "method": {"name": "r²SCAN+U without spin–orbit coupling or phonons, as the bare bands' conductivity masses, averaged over each edge's carriers at 300 K", "program": "The DFT code and BoltzTraP2 26.3.1"}, "notes": ["A carrier's mass is the harmonic mean over directions.", "The distance to the next band is the least at one k-point, among the states within 0.1 eV of the edge.", "The moments are held in their order, which a real crystal may have lost at 300 K. Another order, even of nearly the same energy, can halve or double a heavy mass.", "Values are capped at 50 mₑ. A heavier mass is only rough, and the interpolation's noise can make it far too light.", "These masses can depend strongly on the U, and with the same U two codes differed by a quarter in one of our tests. Real carriers in such a crystal may hop as small polarons, which are left out.", "The remaining notes are on the crystal's structure and ground state.", "In our tests on oxides, the gap in r²SCAN with a U missed measured ones by 0.5 eV on average, and was about as often too wide as too narrow.", "r²SCAN+U can choose the wrong magnetic order, or give one to a crystal that really has none.", "With a U, an order of the d orbitals can distort a crystal far more than it really does."], "caution": "Some of these results are doubtful; see the notes after them.", "values": {"electron_mass_mₑ": 17, "electron_masses_by_direction_mₑ": {"at 31° from the normal to the bc plane": 6.8, "at 5° from [10−1]": 40, "along b": "over 50"}, "electron_density_of_states_mass_mₑ": 12, "effective_density_of_conduction_states_at_300_K_per_cm3": 1.1e+21, "distance_to_the_next_conduction_band_of_its_spin_eV": 0.0, "hole_mass_mₑ": 8.3, "hole_masses_by_direction_mₑ": {"at 13° from the normal to the bc plane": 4.4, "at 13° from c": 15, "along b": 15}, "hole_density_of_states_mass_mₑ": 6.3, "effective_density_of_valence_states_at_300_K_per_cm3": 4e+20, "distance_to_the_next_valence_band_of_its_spin_eV": 0.0}, "structure": {"cell": {"a": 5.131, "b": 8.992, "c": 10.411, "beta": 90.74}, "sites": [["La", "4a", 0, 0.0049, 0], ["Cr", "4a", 0.0004, 0.3355, 0.2501], ["Sb", "4a", 0.0109, 0.3356, 0.75], ["O", "4a", 0.1355, 0.4978, 0.1439], ["O", "4a", 0.1896, 0.1875, 0.1474], ["O", "4a", 0.2118, 0.1878, 0.6447], ["O", "4a", 0.322, 0.3127, 0.3525], ["O", "4a", 0.3288, 0.3145, 0.8561], ["O", "4a", 0.3933, 0.0109, 0.8548]], "relaxed_in": "r²SCAN+U (U = 1 eV on Cr)", "starting_structure": "a calculated one from the Alexandria database"}, "ground_state": {"method": "r²SCAN+U", "program": "dft", "energy_above_hull_meV_per_atom": 22, "magnetic_order": "antiferromagnetic"}, "notes_on_the_results": {"notes": ["Electrons: 6.81 mₑ at 31° from the normal to the bc plane, 40.3 at 5° from [10−1] and 250 along b, with a harmonic mean of 17.1. Their density-of-states mass, with all bands and valleys, is 12.3 mₑ. At the edge's own wavevector, the next band of its spin lies 0.09 eV higher. Among the states within 0.1 eV of the edge, that vertical distance falls to zero.", "The gap of these bands, 1.14 eV, is well under HSE06's, 2.80, but HSE06 can overstate the gaps of such compounds, so either may be the nearer.", "The magnetic cell is twice as large as the crystal's primitive cell. That folds the bands, so the next band can be the same one, brought from another wavevector.", "A check of the slopes at some points suggests that the interpolation makes the electrons about 13% too heavy.", "The remaining notes are on the crystal's structure and ground state.", "The crystal's relaxation began in space group P-31c with 18 atoms in the primitive cell, and didn't keep that symmetry.", "Learned potentials relaxed some other structures of this formula and put them higher, and DFT didn't calculate them, so one may still be lower."], "on_the_method": {"known_error": "We have no test on magnets or on bands as narrow as its electrons' and holes', whose masses depend strongly on the functional and the U, and whose real carriers often hop as small polarons."}}, "run_times": {"this_property": ["r²SCAN+U single point with band energies, 6 runs (36 atoms, 90 k-points, spin-polarised): from 52 s (bands at 1 k-point) to 5.7 min (bands at 320 k-points) on 16 vCPUs (AMD EPYC), summing to 19 min.", "BoltzTraP2, band interpolation and Boltzmann transport (36 atoms, 12 bands, 217 irreducible k-points): 5 s on 4 vCPUs (AMD EPYC).", "Together these used 5.0 vCPU-hours."]}}